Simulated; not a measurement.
{"formula": "BaVO3Cl", "space_group": "Pnma", "property": "surface energy and band edges", "of": {"face": "(0 0 1)", "termination": "O, with BaO2 at 0.88 Å beneath it as cut"}, "method": {"name": "r²SCAN on a slab, with HSE06 for the band edges that are marked so", "program": "dft", "known_error": "In our tests on ten faces, ionisation energies were on average 0.4 eV off in HSE06 and 0.8 in r²SCAN, and up to 1.1 and 1.7 too low (MgO), and seven faces' affinities 0.3 and 0.4 eV off on average, and up to 0.9 and 1.2; the surface energy is untested."}, "notes": ["The cut breaks 10.8 Ba–O (2.86 to 2.88 Å) and 3.6 Ba–Cl (3.21 Å) bonds per nm², for the two new faces together.", "The slab is bare and stoichiometric. A learned potential (PET-OMat) chose its cut and starting positions, from which r²SCAN relaxed it, with its middle held. A reconstruction may have been missed.", "The remaining notes are on the crystal's structure and ground state.", "In our tests on thirteen oxides of pentavalent V, the gap in r²SCAN was from 13% narrower than the measured one to 30% wider, and more often wider."], "values": {"surface_energy_J_per_m2": 0.33, "ionisation_energy_eV": 7.16, "electron_affinity_eV": 4.65, "ionisation_energy_hse06_eV": 7.78, "electron_affinity_hse06_eV": 4.15, "gap_at_face_eV": 2.52, "tensile_surface_stress_averaged_over_directions_N_per_m": 0.5, "outer_atoms_move_out_from_slab_middle_A": {"O": -0.03}}, "structure": {"cell": {"a": 10.516, "b": 5.271, "c": 7.387}, "sites": [["Ba", "4c", 0.1958, 0.25, 0.0972], ["V", "4c", 0.0428, 0.25, 0.5485], ["O", "4c", 0.143, 0.25, 0.7142], ["O", "8d", 0.0932, 0.5073, 0.4058], ["Cl", "4c", 0.3956, 0.25, 0.4251]], "relaxed_in": "r²SCAN", "starting_structure": "a calculated one from the Materials Project", "slab": {"atoms": 72, "thickness_A": 22.2, "surface_cell": {"a": 5.27, "b": 10.52, "gamma": 90.0}}}, "ground_state": {"method": "r²SCAN", "program": "dft", "energy_above_hull_meV_per_atom": 0, "magnetic_order": "none"}, "run_times": {"this_property": ["The learned potential PET-OMat, first guess at the structure, which DFT may not use (24 atoms): 8 s on 4 vCPUs (AMD EPYC).", "The learned potential PET-OMat, screening and relaxations of candidate slabs, 3 runs (at most 128 atoms): from 49 s (1 face) to 9.9 min (12 faces) on 16 vCPUs, summing to 14 min.", "r²SCAN relaxation in a fixed cell, 6 runs (cell with vacuum): from 16 s (24 atoms, 12 k-points, 5 steps) to 63 s (72 atoms, 8 k-points, 7 steps) on 16 vCPUs (AMD EPYC), summing to 3.5 min.", "r²SCAN single point, 8 runs: from 14 s (24 atoms, 36 k-points) to 56 s (48 atoms, 8 k-points, cell with vacuum) on 4 vCPUs (AMD EPYC), summing to 3.8 min.", "r²SCAN single point, 4 runs (cell with vacuum): from 18 s (48 atoms, 12 k-points) to 39 s (72 atoms, 8 k-points) on 16 vCPUs (AMD EPYC), summing to 1.7 min.", "r²SCAN single point with band energies, 3 runs (cell with vacuum): from 43 s (48 atoms, 12 k-points, bands at 22 k-points) to 65 s (72 atoms, 8 k-points, bands at 18 k-points) on 16 vCPUs (AMD EPYC), summing to 2.9 min.", "r²SCAN single point with band energies, 2 runs (24 atoms, bands at 1 k-point): 15 s (16 k-points) and 18 s (45 k-points) on 4 vCPUs (AMD EPYC).", "HSE06 single point with band energies (24 atoms, 45 k-points, bands at 3 k-points): 40 s on 16 vCPUs (AMD EPYC).", "HSE06 single point, 3 runs (cell with vacuum): from 46 s (24 atoms, 6 k-points) to 96 s (48 atoms, 6 k-points) on 16 vCPUs (AMD EPYC), summing to 3.3 min.", "Together these used 7.4 vCPU-hours.", "These runs were for 3 cuts of its faces together."]}}